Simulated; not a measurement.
{"formula": "Rb2CeScSe4", "space_group": "P2/m", "property": "relaxed structure and formation energy", "method": {"name": "r²SCAN+rVV10", "program": "dft"}, "notes": ["A learned potential took the relaxation's first steps, and DFT finished it. No distortion of lower symmetry was looked for, except any that an order of spins or orbitals brings, so the crystal may be unstable against one.", "The hull is built from a list of measured and predicted phases of these elements, in the same method. Most of those were relaxed by a learned potential and then loosely by DFT, which in a few left the potential's cell as it was.", "In our tests the cohesive energies of 22 transition metals missed by 0.4 eV per atom on average, and a compound carries its elements' errors in proportion.", "A label such as Rb1 counts that element's sites, in the structure's order.", "The formation energy is relative to bcc Rb, fcc Ce, hcp Sc (ferromagnetic in r²SCAN+rVV10, unlike the real metal; the moments lower that metal by about 40 meV per Sc atom) and trigonal Se.", "Our list of phases has no other structure of this formula, so none was compared.", "r²SCAN leaves the 4f electron of trivalent Ce at the Fermi level, which can make an insulator a metal. A partly filled 4f shell has several states in r²SCAN, and a calculation can end in one that is up to 0.1 eV per atom above the lowest.", "Beside the open 4f shell of trivalent Ce, Eu or Yb, the gap in r²SCAN+rVV10 usually opens at the 4f levels, and was 4 to 8 times too narrow in our tests on five oxides.", "r²SCAN+rVV10 can choose the wrong magnetic order, or give one to a crystal that really has none.", "The moment on Ce is the spin alone, without the orbital moment, which opposes the spin and is usually larger."], "caution": "Some of these results are doubtful; see the notes after them.", "structure": {"cell": {"a": 7.282, "b": 4.197, "c": 8.233, "beta": 107}, "sites": [["Rb", "1a", 0, 0, 0], ["Rb", "1e", 0.5, 0.5, 0], ["Ce", "1f", 0, 0.5, 0.5], ["Sc", "1g", 0.5, 0, 0.5], ["Se", "2m", 0.2534, 0, 0.6987], ["Se", "2n", 0.2875, 0.5, 0.3092]], "relaxed_in": "r²SCAN+rVV10", "before_relaxation": {"source": "a calculated one from the Alexandria database", "space_group": "P2/m", "cell": {"a": 7.319, "b": 4.233, "c": 8.331, "beta": 106.94}, "sites": [["Rb", "1a", 0, 0, 0], ["Rb", "1e", 0.5, 0.5, 0], ["Ce", "1f", 0, 0.5, 0.5], ["Sc", "1g", 0.5, 0, 0.5], ["Se", "2m", 0.2501, 0, 0.6961], ["Se", "2n", 0.2866, 0.5, 0.3113]]}}, "values": {"formation_energy_eV_per_atom": -1.913, "energy_above_hull_meV_per_atom": 29, "cohesive_energy_eV_per_atom": 4.54, "band_gap_eV": 0.53, "gap_is_direct": true, "least_direct_gap_eV": 0.53, "density_g_per_cm3": 4.64, "volume_Å3_per_atom": 30.08, "magnetic_order": "ferromagnetic", "kind_of_order_is_decided_in_this_method": false, "net_moment_μB_per_formula_unit": 1.0, "dimensions_of_bonding": 3, "is_polar": false, "nearest_neighbours_Å": {"Sc–Se": 2.76, "Ce–Se": 2.95, "Rb–Se": 3.34}, "neighbours": {"Rb1": "6 Se (4 at 3.49 and 2 at 3.50 Å) [RbSe₆ octahedron, angles 74 to 106°]", "Rb2": "6 Se at 3.34 Å", "Ce": "6 Se (4 at 2.95 and 2 at 2.96 Å) [CeSe₆ octahedron, angles 83 to 97°]", "Sc": "6 Se (2 at 2.76 and 4 at 2.80 Å) [ScSe₆ octahedron, angles 83 to 97°]", "Se1": "1 Sc at 2.76 Å, 2 Ce at 2.95 Å and 3 Rb (2 at 3.34 and 1 at 3.50 Å)", "Se2": "2 Sc at 2.80 Å, 1 Ce at 2.96 Å and 3 Rb (1 at 3.34 and 2 at 3.49 Å)"}, "lowest_mixture_of_other_formulas": [{"formula": "RbCeSe2", "space_group": "R-3m", "share_of_atoms": 0.5, "formation_energy_eV_per_atom": -2.017, "structure_is_from": "the Materials Project"}, {"formula": "RbScSe2", "space_group": "R-3m", "share_of_atoms": 0.5, "formation_energy_eV_per_atom": -1.867, "structure_is_by_analogy": true}], "energy_above_that_mixture_meV_per_atom": 29}, "notes_on_the_results": {"notes": ["Another state ties with parallel spins, which are shown by convention.", "The lowest orders that were compared lie within 1 meV per magnetic atom of each other, so in this method the crystal would order only below about 10 K, if at all, unless other pairs of spins couple more strongly.", "Through its 6 Se, Ce shares edges with 2 Ce and 4 Sc. Through its 6 Se, Sc shares edges with 4 Ce and 2 Sc. That count leaves out Rb.", "The magnetic order is undecided, since the lowest states are too close to rank with confidence.", "The gap depends on the order: in r²SCAN+rVV10 and on the same k-points, another state, with opposed spins and no net moment, has a gap that is 0.06 eV wider.", "The band gap is direct, at the zone-boundary point k = (0.5, 0.5, −0.5). Both edges of the gap belong to the majority spin. Here k is in the reciprocal axes of the conventional cell."], "on_the_method": {"known_error": "On compounds with a large volume per atom in our tests, it missed measured formation enthalpies by 0.06 eV per atom and volumes by 1.7% on average. Its competing phases and elements may have used any of our builds. Put on one zero, their energies agreed within 0.13 meV per atom in nine of ten, but about one magnetic run in fifty ended in another state."}}, "run_times": {"relaxation_and_ground_state": ["The learned potential PET-MAD, first guess at the structure, which DFT may not use (8 atoms): 10 s on 4 vCPUs (AMD EPYC).", "r²SCAN+rVV10 single point, 6 runs (8 atoms, spin-polarised): from 33 s (50 k-points, light settings) to 68 s (48 k-points, light settings) on 4 vCPUs, summing to 4.5 min.", "r²SCAN+rVV10 single point, 11 runs (spin-polarised): from 18 s (16 atoms, 25 k-points, light settings) to 99 s (8 atoms, 192 k-points) on 16 vCPUs, summing to 8.9 min.", "r²SCAN+rVV10 relaxation (8 atoms, 80 k-points, spin-polarised, 6 steps): 2.0 min on 16 vCPUs (Intel Xeon).", "r²SCAN+rVV10 single point (8 atoms, 50 k-points, light settings): 12 s on 4 vCPUs (Intel Xeon).", "r²SCAN+rVV10 single point with band energies, 3 runs (8 atoms, 168 k-points, spin-polarised): from 40 s (bands at 19 k-points) to 86 s (bands at 168 k-points) on 16 vCPUs (Intel Xeon), summing to 3.1 min.", "Together these used 4.1 vCPU-hours."]}}